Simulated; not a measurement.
{"formula": "C10H16Cl3N5Os", "space_group": "C2/c", "property": "spin–orbit splittings at the band edges", "method": {"name": "r²SCAN with spin–orbit coupling", "program": "dft", "known_error": "In our tests on 11 semiconductors with no atom heavier than tellurium, r²SCAN's split-off energies were typically 5% under the measured ones (in Carrier and Wei, arXiv:cond-mat/0403409), while its gaps are usually too narrow, and its spin splittings have had only one test against measurement (Sakano et al., arXiv:1205.3005)."}, "notes": ["The bands, and so the gap, were made self-consistent with spin–orbit coupling, with no atom moved.", "The crystal has an inversion, which with time reversal keeps every level twofold, so no band's spins are split.", "Coordinates of k are in the reciprocal axes of the conventional cell.", "The remaining notes are on the crystal's structure and ground state.", "In a crystal of molecules, the gap in r²SCAN+rVV10 was typically 35 to 45% narrower than by G₀W₀ in our tests."], "structure": {"cell": {"a": 10.058, "b": 14.568, "c": 10.033, "beta": 91.77}, "sites": [["Os", "4e", 0, 0.158, 0.25], ["C", "8f", 0.118, 0.3447, 0.5489], ["C", "8f", 0.1372, 0.4798, 0.3799], ["C", "8f", 0.1848, 0.2322, 0.7382], ["C", "8f", 0.1827, 0.4165, 0.4874], ["C", "8f", 0.2066, 0.3096, 0.6461], ["N", "4e", 0, 0.2704, 0.25], ["N", "8f", 0.1792, 0.1423, 0.3569], ["N", "8f", 0.1953, 0.0789, 0.4549], ["H", "8f", 0.0194, 0.3192, 0.5251], ["H", "8f", 0.0339, 0.4648, 0.353], ["H", "8f", 0.1048, 0.1887, 0.699], ["H", "8f", 0.1228, 0.0319, 0.4702], ["H", "8f", 0.1454, 0.4487, 0.9114], ["H", "8f", 0.1585, 0.2567, 0.8368], ["H", "8f", 0.1979, 0.4726, 0.2918], ["H", "8f", 0.2259, 0.3096, 0.2476], ["Cl", "4e", 0, 0.9841, 0.25], ["Cl", "8f", 0.1089, 0.1407, 0.0458]], "relaxed_in": "r²SCAN+rVV10", "starting_structure": "a measured one from the Crystallography Open Database"}, "values": {"r²SCAN_gap_without_the_coupling_eV": 2.1, "r²SCAN_gap_with_the_coupling_eV": 2.03, "valence_top_at": "near k = (0.42, 0.08, 0.25)", "conduction_bottom_at": "near k = (0.5, 0, 0.33)", "valence_spin_splitting_meV": 0, "valence_spin_splitting_coefficient_α_eV_Å": 0, "conduction_spin_splitting_meV": 0, "conduction_spin_splitting_coefficient_α_eV_Å": 0}, "ground_state": {"method": "r²SCAN+rVV10", "program": "dft", "energy_above_hull_meV_per_atom": 255, "magnetic_order": "none"}, "notes_on_the_results": {"notes": ["Without the coupling, the conduction edge at the zone-boundary point k = (0, 1, 0) has three levels within 88 meV. With it, the second pair of levels there lies 20 meV higher than the first, and the third 303 meV higher. The closest fit to one threefold level has a split-off energy of 286 meV, with the reverse of the coupling's sign in p orbitals. That doesn't count as a value, since without the coupling another level lies only 51 meV beyond them, and may be among those pairs.", "Without the coupling, the valence edge isn't a threefold level that lies clear of the other bands, so it gets no split-off energy."]}, "run_times": {"this_property": ["r²SCAN single point, 2 runs (70 atoms): 9 s (18 k-points) and 20 s (63 k-points) on 16 vCPUs (Intel Xeon).", "r²SCAN single point with band energies, 2 runs (70 atoms, 18 k-points): 18 s (bands at 35 k-points) and 28 s (bands at 26 k-points) on 16 vCPUs (Intel Xeon).", "r²SCAN+SOC single point with band energies (70 atoms, 18 k-points, with a search for the band edges over many further k-points): 37 s on 16 vCPUs (Intel Xeon).", "Together these used 30 vCPU-minutes."]}}